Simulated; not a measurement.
{"formula": "Sr5Pt2Ga5", "space_group": "C2/m", "property": "Bader charges", "method": {"name": "r²SCAN, with Bader's analysis of the density", "program": "our DFT code", "known_error": "In our tests on over 100 crystals, our DFT code's and VASP's mean charges of an element differed by 0.01 e in the median, and by about 0.3 e at most, in perchlorates, where our DFT code's match a calculation with all the electrons."}, "notes": ["Sites are numbered by element in the order of the structure's list, and are given only where an element's atoms differ by 0.05 e or more.", "A Bader charge is not an oxidation state: in a salt it's usually smaller, and in an alloy it also counts how the atoms share the space.", "Our own script averages the atoms' charges, and gives any maximum of the density on a bond between two like atoms of a non-metal or metalloid to those atoms.", "Electrons between the atoms, as in an electride, count as an atom's unless the density has a maximum there.", "The values leave out spin–orbit coupling."], "values": {"mean_charges_e": {"Sr": 1.33, "Pt": -1.62, "Ga": -0.68}, "charges_of_unlike_sites_e": {"Sr1": 1.39, "Sr2": 1.33, "Sr3": 1.3, "Ga1": -0.97, "Ga2": -0.28, "Ga3": -0.95}, "mean_basin_volumes_Å3": {"Sr": 21.2, "Pt": 32.4, "Ga": 32.5}}, "structure": {"cell": {"a": 16.204, "b": 4.344, "c": 12.075, "beta": 128.38}, "sites": [["Sr", "2a", 0, 0, 0], ["Sr", "4i", 0.3072, 0, 0.4225], ["Sr", "4i", 0.3724, 0, 0.175], ["Pt", "4i", 0.3925, 0, 0.7384], ["Ga", "2c", 0, 0, 0.5], ["Ga", "4i", 0.0622, 0, 0.316], ["Ga", "4i", 0.2929, 0, 0.8362]], "relaxed_in": "r²SCAN", "starting_structure": "a calculated one from the Alexandria database"}, "ground_state": {"method": "r²SCAN", "program": "our DFT code", "energy_above_hull_meV_per_atom": 120, "magnetic_order": "none"}, "run_times": {"this_property": ["Our DFT code, r²SCAN single point with Bader charges (12 atoms, 300 k-points): 20 s on 16 vCPUs (AMD EPYC)."]}}